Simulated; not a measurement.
{"formula": "ScRu2In", "space_group": "P4/mmm", "property": "plasma frequency and Fermi velocity", "method": {"name": "r²SCAN", "program": "The DFT code and BoltzTraP2 26.3.1", "known_error": "In our tests on 28 metals, its plasma frequencies missed the measured ones by 13% in the median and were mostly too high, most of all in the magnets Fe and FeSn, at 1.7 and 2.6 times the measured."}, "notes": ["BoltzTraP2 interpolated the bands from 294 irreducible k-points. The sums over the Fermi surface are at 300 K, without spin–orbit coupling. The plasma frequency is Drude's, unscreened. All electrons are taken to have one mean free path λ, which isn't calculated. Correlations that make electrons heavier are left out.", "These are the figures of the magnetic order that is given, and can change much with that order."], "caution": "The crystal's structure or ground state is in some doubt; see the notes after the results.", "structure": {"cell": {"a": 4.473, "c": 3.266}, "sites": [["Sc", "1a", 0, 0, 0], ["Ru", "2e", 0, 0.5, 0.5], ["In", "1c", 0.5, 0.5, 0]], "relaxed_in": "r²SCAN", "starting_structure": "a calculated one from the Alexandria database"}, "values": {"plasma_frequency_eV": 5.08, "rms_fermi_velocity_1e5_m_per_s": 4.39, "resistivity_times_mean_free_path_1e-16_ohm_m2": 9.33, "lowest_plasma_frequency_eV": 5.04, "highest_plasma_frequency_eV": 5.1, "resistivity_times_mean_free_path_along_best_axis_1e-16_ohm_m2": 9.15, "resistivity_times_mean_free_path_along_worst_axis_1e-16_ohm_m2": 9.72, "spin_polarisation_of_current_percent": 7}, "ground_state": {"method": "r²SCAN", "program": "dft", "energy_above_hull_meV_per_atom": 30, "magnetic_order": "ferromagnetic"}, "notes_on_the_results": {"notes": ["The plasma frequency is 5.10 eV in the ab plane and 5.04 along c, with a root mean square of 5.08.", "The resistivity times λ is 9.15 × 10⁻¹⁶ Ω m² in the ab plane and 9.72 along c, with a harmonic mean of 9.33.", "The mean plasma frequency is 3.71 eV for the majority spin and 3.47 eV for the minority spin, which add in squares. In these sums the two spins have 0.23 and 0.61 states per eV and atom, with root-mean-square velocities of 6.15 and 3.51 × 10⁵ m/s. With one relaxation time, the current's spin polarisation is 7%, in favour of the majority spin.", "The remaining notes are on the crystal's structure and ground state.", "DFT often gives a metal weak moments that the real one lacks, so this one's may not be real.", "The ground state leaves out spin–orbit coupling, which is strong on Ru, and can change or remove the moments, and with them the order and any gap."]}, "run_times": {"this_property": ["r²SCAN single point with band energies, 3 runs (4 atoms, 3,146 k-points, spin-polarised): from 10 s (bands at 120 k-points) to 14 s (bands at 320 k-points) on 16 vCPUs (AMD EPYC), summing to 35 s.", "BoltzTraP2, band interpolation and Boltzmann transport, 2 runs (4 atoms, 10 bands): 10 s (120 irreducible k-points) and 10 s (294 irreducible k-points) on 4 vCPUs (Intel Xeon).", "Together these used 11 vCPU-minutes."]}}